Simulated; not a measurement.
{"formula": "MgCdBr4", "space_group": "R-3m", "property": "spin–orbit splittings at the band edges", "method": {"name": "r²SCAN with spin–orbit coupling", "program": "dft", "known_error": "In our tests on 11 semiconductors with no atom heavier than tellurium, r²SCAN's split-off energies were typically 5% under the measured ones (in Carrier and Wei, arXiv:cond-mat/0403409), while its gaps are usually too narrow, and its spin splittings have had only one test against measurement (Sakano et al., arXiv:1205.3005)."}, "notes": ["The bands, and so the gap, were made self-consistent with spin–orbit coupling, with no atom moved.", "The crystal has an inversion, which with time reversal keeps every level twofold, so no band's spins are split.", "Coordinates of k are in the reciprocal axes of the conventional cell.", "The remaining notes are on the crystal's structure and ground state.", "The gap of a halide in r²SCAN+rVV10 is typically 25 to 35% too narrow, by our tests."], "values": {"r²SCAN_gap_without_the_coupling_eV": 3.96, "r²SCAN_gap_with_the_coupling_eV": 3.8, "valence_top_at": "zone-boundary point k = (0, 0, 1.5)", "conduction_bottom_at": "Γ", "valence_spin_splitting_meV": 0, "valence_spin_splitting_coefficient_α_eV_Å": 0, "conduction_spin_splitting_meV": 0, "conduction_spin_splitting_coefficient_α_eV_Å": 0}, "structure": {"cell": {"a": 3.902, "c": 37.805}, "sites": [["Mg", "3a", 0, 0, 0], ["Cd", "3b", 0, 0, 0.5], ["Br", "6c", 0, 0, 0.1242], ["Br", "6c", 0, 0, 0.2944]], "relaxed_in": "r²SCAN+rVV10", "starting_structure": "a calculated one, made by putting other elements into a structure from the Materials Project or the Crystallography Open Database and relaxing it with the learned potential PET-OMat"}, "ground_state": {"method": "r²SCAN+rVV10", "program": "dft", "energy_above_hull_meV_per_atom": 5, "magnetic_order": "none"}, "notes_on_the_results": {"notes": ["Without the coupling, neither edge is a threefold level that lies clear of the other bands, so no split-off energy is given."]}, "run_times": {"this_property": ["r²SCAN single point, 2 runs (6 atoms): 4 s (100 k-points) and 8 s (256 k-points) on 4 vCPUs (AMD EPYC).", "r²SCAN single point with band energies, 2 runs (6 atoms, 100 k-points): 7 s (bands at 13 k-points) and 8 s (bands at 59 k-points) on 4 vCPUs (AMD EPYC).", "r²SCAN+SOC single point with band energies (6 atoms, 100 k-points, with a search for the band edges over many further k-points): 10 s on 16 vCPUs (AMD EPYC).", "Together these used 4.5 vCPU-minutes."]}}